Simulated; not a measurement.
{"formula": "Cs2LiSbBr6", "space_group": "Fm-3m", "property": "relaxed structure and formation energy", "method": {"name": "r²SCAN+rVV10", "program": "dft"}, "notes": ["A learned potential took the relaxation's first steps, and DFT finished it. No distortion of lower symmetry was looked for, except any that an order of spins or orbitals brings, so the crystal may be unstable against one.", "The values with spin–orbit coupling rest on a further run, with no atom moved. All the others leave it out.", "The hull is built from a list of measured and predicted phases of these elements, in the same method. Most of those were relaxed by a learned potential and then loosely by DFT, which in a few left the potential's cell as it was.", "The formation energy is relative to bcc Cs, bcc Li, rhombohedral Sb and solid Br₂.", "Our list of phases has no other structure of this formula, so none was compared.", "The relaxed crystal is itself among the listed phases, one from the Materials Project.", "The gap of a halide in r²SCAN+rVV10 is typically 25 to 35% too narrow, by our tests."], "values": {"formation_energy_eV_per_atom": -1.489, "energy_above_hull_meV_per_atom": 8, "cohesive_energy_eV_per_atom": 2.98, "band_gap_eV": 2.6, "gap_is_direct": false, "least_direct_gap_eV": 3.04, "density_g_per_cm3": 4.38, "volume_Å3_per_atom": 33.13, "magnetic_order": "none", "formation_energy_with_spin_orbit_eV_per_atom": -1.483, "band_gap_with_spin_orbit_eV": 2.53, "least_direct_gap_with_spin_orbit_eV": 2.95, "dimensions_of_bonding": 3, "is_polar": false, "nearest_neighbours_Å": {"Li–Br": 2.71, "Sb–Br": 2.79, "Cs–Br": 3.88}, "neighbours": {"Cs": "12 Br at 3.88 Å [CsBr₁₂ cuboctahedron]", "Li": "6 Br at 2.71 Å [LiBr₆ octahedron]", "Sb": "6 Br at 2.79 Å [SbBr₆ octahedron]", "Br": "1 Li at 2.71 Å, 1 Sb at 2.79 Å and 4 Cs at 3.88 Å"}, "lowest_mixture_of_other_formulas": [{"formula": "Cs3Sb2Br9", "space_group": "P-3m1", "share_of_atoms": 0.467, "formation_energy_eV_per_atom": -1.349, "structure_is_from": "the Materials Project"}, {"formula": "Cs3SbBr6", "space_group": "P4_2/m", "share_of_atoms": 0.333, "formation_energy_eV_per_atom": -1.563, "structure_is_by_analogy": true}, {"formula": "LiBr", "space_group": "Fm-3m", "share_of_atoms": 0.2, "formation_energy_eV_per_atom": -1.736, "structure_is_from": "the Materials Project"}], "energy_above_that_mixture_meV_per_atom": 8}, "structure": {"cell": {"a": 10.984}, "sites": [["Cs", "8c", 0.25, 0.25, 0.25], ["Li", "4a", 0, 0, 0], ["Sb", "4b", 0.5, 0.5, 0.5], ["Br", "24e", 0.2463, 0, 0]], "relaxed_in": "r²SCAN+rVV10", "before_relaxation": {"source": "a calculated one from the Materials Project", "space_group": "Fm-3m", "cell": {"a": 11.259}, "sites": [["Cs", "8c", 0.25, 0.25, 0.25], ["Li", "4a", 0, 0, 0], ["Sb", "4b", 0.5, 0.5, 0.5], ["Br", "24e", 0.2489, 0, 0]]}}, "notes_on_the_results": {"notes": ["Through its 6 Br, Li shares corners with 6 Sb. Through its 6 Br, Sb shares corners with 6 Li. That count leaves out Cs.", "No moments survive from a start with parallel spins.", "The band gap is indirect, from X to L. The least direct gap lies at L."], "on_the_method": {"known_error": "On compounds with a large volume per atom in our tests, it missed measured formation enthalpies by 0.06 eV per atom and volumes by 1.7% on average. Its competing phases and elements may have used any of our builds. Put on one zero, their energies agreed within 0.13 meV per atom in nine of ten, but about one magnetic run in fifty ended in another state."}}, "run_times": {"relaxation_and_ground_state": ["The learned potential PET-MAD, first guess at the structure, which DFT may not use (10 atoms): 11 s on 4 vCPUs (Intel Xeon).", "r²SCAN+rVV10 single point, 3 runs (10 atoms): from 6 s (5×5×5 k-mesh) to 20 s (3×3×3 k-mesh, spin-polarised) on 4 vCPUs, summing to 38 s.", "r²SCAN+rVV10 relaxation (10 atoms, 3×3×3 k-mesh, 5 steps): 8 s on 4 vCPUs (AMD EPYC).", "r²SCAN+rVV10 single point with band energies, 2 runs (10 atoms, 3×3×3 k-mesh): 7 s (bands at 22 k-points) and 15 s (bands at 6 k-points) on 4 vCPUs.", "r²SCAN+rVV10+SOC single point with band energies (10 atoms, 16 k-points, bands at 9 k-points): 5 s on 16 vCPUs (AMD EPYC).", "Together these used 6.6 vCPU-minutes."]}}